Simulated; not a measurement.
{"formula": "TaFeP", "space_group": "Pnma", "property": "Bader charges", "method": {"name": "r²SCAN, with Bader's analysis of the density", "program": "our DFT code", "known_error": "In our tests on over 100 crystals, our DFT code's and VASP's mean charges of an element differed by 0.01 e in the median, and by about 0.3 e at most, in perchlorates, where our DFT code's match a calculation with all the electrons."}, "notes": ["A Bader charge is not an oxidation state: in a salt it's usually smaller, and in an alloy it also counts how the atoms share the space.", "Our own script averages the atoms' charges, and gives any maximum of the density on a bond between two like atoms of a non-metal or metalloid to those atoms.", "Electrons between the atoms, as in an electride, count as an atom's unless the density has a maximum there.", "The values leave out spin–orbit coupling."], "values": {"mean_charges_e": {"Ta": 1.37, "Fe": -0.07, "P": -1.3}, "mean_basin_volumes_Å3": {"Ta": 12.6, "Fe": 10.3, "P": 14.4}}, "structure": {"cell": {"a": 6.08, "b": 3.568, "c": 6.877}, "sites": [["Ta", "4c", 0.0207, 0.25, 0.177], ["Fe", "4c", 0.141, 0.25, 0.5635], ["P", "4c", 0.278, 0.25, 0.8817]], "relaxed_in": "r²SCAN", "starting_structure": "a calculated one from the Materials Project"}, "ground_state": {"method": "r²SCAN", "program": "our DFT code", "energy_above_hull_meV_per_atom": 0, "magnetic_order": "none"}, "run_times": {"this_property": ["Our DFT code, r²SCAN single point with Bader charges (12 atoms, 588 k-points): 42 s on 4 vCPUs (AMD EPYC)."]}}